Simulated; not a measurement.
{"formula": "Mn3Sb(PO4)6", "space_group": "R3", "property": "magnetic moments under pressure", "method": {"name": "r²SCAN+U (U = 1.7 eV on Mn), from cells of slightly less and more volume with the shape and atoms relaxed, at 0 K", "program": "dft", "known_error": "In our tests of r²SCAN on three strongly magnetic metals, the net moment's fall with pressure was within 12% of the measured one in two of them, but three times too small in YFe₂, and in 29 crystals whose d ln m/d ln V was 1 or more, another meta-GGA found no magnetic order in half, and typically differed by a factor of two in the rest."}, "notes": ["The values leave out spin–orbit coupling.", "The remaining notes are on the crystal's structure and ground state.", "r²SCAN+U can choose the wrong magnetic order, or give one to a crystal that really has none."], "caution": "The crystal's structure or ground state is in some doubt; see the notes after the results.", "structure": {"cell": {"a": 8.128, "c": 21.679}, "sites": [["Mn", "3a", 0, 0, 0], ["Mn", "3a", 0, 0, 0.2101], ["Mn", "3a", 0, 0, 0.5077], ["Sb", "3a", 0, 0, 0.7183], ["P", "9b", 0.0012, 0.712, 0.6065], ["P", "9b", 0.0065, 0.2852, 0.1103], ["O", "9b", 0.0855, 0.866, 0.2591], ["O", "9b", -0.0331, 0.1716, 0.7727], ["O", "9b", 0.008, 0.1959, 0.0484], ["O", "9b", 0.087, 0.8696, 0.5575], ["O", "9b", 0.1395, 0.679, 0.3359], ["O", "9b", 0.2008, 0.4518, 0.8275], ["O", "9b", 0.1371, 0.6345, 0.6135], ["O", "9b", 0.2069, 0.4452, 0.1243]], "relaxed_in": "r²SCAN+U (U = 1.7 eV on Mn)", "starting_structure": "a calculated one from the Materials Project"}, "values": {"log_moment_slope_with_log_volume": 0.16, "hydrostatic_bulk_modulus_GPa": 76.0}, "ground_state": {"method": "r²SCAN+U", "program": "dft", "energy_above_hull_meV_per_atom": 42, "magnetic_order": "ferrimagnetic", "kind_of_order_is_decided_in_this_method": false}, "notes_on_the_results": {"notes": ["With 2% less and more volume (steps of 0.02 in ln V), and the shape and atoms relaxed, in the same magnetic order, the pressure changes by +1.58 and −1.46 GPa, which is a bulk modulus of 76.0 GPa. Each 1% of volume changes a by 0.34% and c by 0.33%.", "The integral of the spin density's size, which is 0.31 μB per atom, changes by −0.32% when squeezed and by +0.31% when stretched, so d ln m/d ln V is 0.16. The net moment doesn't change.", "The remaining notes are on the crystal's structure and ground state.", "The crystal's relaxation moved far from the starting structure.", "The magnetic order is undecided, since the lowest states are too close to rank with confidence.", "The ground state's Fermi level lies less than 0.1 eV below a gap of about 2.1 eV, with 1 hole between them for every 34 atoms. A functional without exact exchange, or a high symmetry, can spread out a carrier that the real crystal traps.", "The crystal comes out as a metal with its U, which suits insulators: a U favours moments, and an order of charges or orbitals that would open a gap can be missed."]}, "run_times": {"this_property": ["r²SCAN+U relaxation in a fixed cell, 9 runs (34 atoms, 6×6×6 k-mesh, spin-polarised): from 3.4 min to 9.5 min (both of those: 7 steps) on 16 vCPUs, summing to 53 min."]}}